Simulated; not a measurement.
{"formula": "Cd3Se2S", "space_group": "Cc", "property": "point defect", "of": {"defect": "Se on S's site"}, "method": {"name": "r²SCAN+rVV10 supercell at one k-point, searched from several starting structures in PBEsol, corrected for its size, and set against HSE06's band edges", "program": "VASP 6.6.1, with our DFT code for the band edges and the permittivity, and pydefect 0.10.1 for the correction", "known_error": "This sort of defect wasn't checked systematically, but donors' levels deeper than 0.1 eV were 0.4 eV from measured ones on average, and anion vacancies' 0.6 eV; formation energies were 0.5 eV off for Schottky and Frenkel pairs, nearly all in halides, and a like calculation of neutral oxygen vacancies was 0.8 eV off."}, "notes": ["Charges from +2 to −2 were calculated, in a supercell of 48 atoms whose images lie 11.2 Å apart. There, at one mean-value k-point, away from Γ, VASP relaxed 15 defect structures with PBEsol, and then, with r²SCAN+rVV10, the best at each charge that the defect held. A relaxation stops, often at its first step in the second functional, once it is predicted to gain under 4 meV more in the first or 8 meV in the second, and that gain is counted. One that runs out of steps may have up to 50 meV left. The size correction (after Kumagai and Oba) uses a static permittivity of 9.6.", "An electron that might trap itself beside it wasn't sought. Only the nearest neighbours are listed, so longer bonds may be left out.", "The remaining notes are on the crystal's structure and ground state.", "The gap in r²SCAN+rVV10 is typically 20 to 30% too narrow, by our tests."], "caution": "Some of these results are doubtful; see the notes after them.", "structure": {"cell": {"a": 7.366, "b": 12.766, "c": 7.362, "beta": 109.42}, "sites": [["Cd", "4a", 0, 0.0779, 0], ["Cd", "4a", 0.0025, 0.2439, 0.5121], ["Cd", "4a", 0.0154, 0.4163, 0.0131], ["Se", "4a", 0.3802, 0.084, 0.1332], ["Se", "4a", 0.3814, 0.2524, 0.6327], ["S", "4a", 0.3809, 0.4185, 0.1338]], "relaxed_in": "r²SCAN+rVV10", "starting_structure": "a calculated one from the Alexandria database"}, "values": {"host_band_gap_eV": 1.69, "stable_charges": [0], "transition_levels": [], "formation_energy_with_fermi_level_at_valence_band_top_eV": {"0": -0.02}, "formation_energy_with_fermi_level_in_mid_gap_eV": -0.02, "growth_for_these_energies": {"favours_the_defect": "most", "chemical_potentials_from_elements_at_0_K_eV": {"Se": 0.0, "S": -0.12}, "in_equilibrium_with": ["solid CdSe from the Materials Project"]}}, "ground_state": {"method": "r²SCAN+rVV10", "program": "our DFT code", "energy_above_hull_meV_per_atom": 3, "magnetic_order": "none"}, "notes_on_the_results": {"notes": ["Aligned by the mean electrostatic potential, HSE06's valence-band top lies 0.29 eV below r²SCAN+rVV10's, and its conduction-band bottom 0.25 eV above r²SCAN+rVV10's, whose gap is 1.14 eV with the supercell's settings. Unless it is said below, a deep level stays put while those edges move, so its depth changes by that edge's shift.", "The defect is neutral at every Fermi level, with no level in the gap.", "At a charge of 0, it has 4 Cd at 2.63 Å, where S had 4 Cd at 2.54 Å.", "These energies put the crystal 3 meV per atom above its competing phases of other formulas, which is within the functional's error, so it is taken as level with them, which narrows the chemical potentials' range or fixes them.", "With the Fermi level at the valence-band top, the formation energy is 1.15 eV at a charge of +2. By these runs that charge is never stable, and in a larger cell the defect may not keep it.", "When neutral it costs about nothing, so it mixes freely with the host."]}, "run_times": {"this_property": ["Our DFT code, r²SCAN single point, 2 runs (12 atoms): 14 s (3×3×3 k-mesh) and 37 s (5×5×5 k-mesh) on 4 vCPUs (AMD EPYC).", "Our DFT code, r²SCAN single point with band energies (12 atoms, 3×3×3 k-mesh, bands at 78 k-points): 16 s on 16 vCPUs (AMD EPYC).", "Our DFT code, r²SCAN single point with band energies, 2 runs (12 atoms): 17 s (4×4×4 k-mesh, bands at 4 k-points) and 18 s (3×3×3 k-mesh, bands at 11 k-points) on 4 vCPUs (AMD EPYC).", "Our DFT code, HSE06 single point with band energies (12 atoms, 60 k-points, bands at 1 k-point): 3.4 min on 16 vCPUs (AMD EPYC).", "Our DFT code, r²SCAN DFPT Γ-point phonons, permittivity and Born charges with their ground state (12 atoms, 80 k-points, 6×6×6 k-mesh for the density and further k-points of its own for the field's response): 5.8 min on 16 vCPUs (AMD EPYC).", "pydefect, finite-size charge corrections, 14 runs: 2 to 3 s each on 4 vCPUs (AMD EPYC), summing to 34 s.", "Its runs, timed or not, include those on the perfect crystal, and any on an element, but not those behind its hull of competing phases."]}}